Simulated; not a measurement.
{"formula": "BaInIrO6", "space_group": "P312", "property": "band gap", "method": {"name": "HSE06, without phonons or spin–orbit coupling", "program": "dft", "known_error": "In our one test on a magnet of a 4d or 5d metal HSE06's gap was about 2 eV wider than the measured one, and in 44 magnetic insulators of 3d metals it missed by 0.7 eV on average."}, "notes": ["Whether the gap is direct is judged in the zone of the magnetic cell, which is twice as large as the crystal's primitive cell and folds its bands.", "HSE06 with spin–orbit coupling isn't set up here for magnets.", "Spin–orbit coupling, which is left out, may change this gap.", "An atomic sphere holds only a third to three quarters of a 4d or 5d ion's spin.", "The remaining notes are on the crystal's structure and ground state.", "Without a U, r²SCAN can turn an insulating oxide or halide with moments into a metal.", "The magnetic orders were compared without spin–orbit coupling, which is strong on Ir, and can change which is lowest.", "r²SCAN can give a metal moments that are too large, or that the real one lacks, and can choose the wrong order."], "caution": "Some of these results are doubtful; see the notes after them.", "structure": {"cell": {"a": 5.464, "c": 5.582}, "sites": [["Ba", "1a", 0, 0, 0], ["In", "1d", "1/3", "2/3", 0.5], ["Ir", "1f", "2/3", "1/3", 0.5], ["O", "6l", 0.4004, 0.0349, 0.6965]], "relaxed_in": "r²SCAN", "starting_structure": "a calculated one from the Alexandria database"}, "values": {"band_gap_eV": 0.94, "gap_type": "direct", "least_direct_gap_eV": 0.94, "band_gap_with_spin_orbit_eV": null, "sizes_of_the_largest_moments_within_atomic_spheres_μB": {"Ir": 0.74, "O": 0.23}}, "ground_state": {"method": "r²SCAN", "program": "dft", "energy_above_hull_meV_per_atom": 123, "band_gap_eV": 0.0, "band_gap_with_spin_orbit_eV": 0.0, "magnetic_order": "antiferromagnetic"}, "notes_on_the_results": {"notes": ["HSE06 can hold up moments and open a false gap in a compound of a 4d or 5d metal that is really a metal, as many ruthenates and molybdates are.", "The structure was relaxed as a metal's, since r²SCAN leaves it no gap.", "The remaining notes are on the crystal's structure and ground state.", "In its magnetic order, a distortion strains the crystal by up to 0.5% and shifts atoms by up to 0.03 Å, which is averaged out in the structure that is given.", "Spin–orbit coupling takes the ground state's density of states at the Fermi level from 0.62 to 0.40 per eV per atom. So large a change may come from a sharp peak, and is then unreliable."]}, "run_times": {"this_property": ["HSE06 single point with band energies, 2 runs (18 atoms, 75 k-points, spin-polarised): 3.0 min (bands at 5 k-points) and 3.3 min (bands at 11 k-points) on 16 vCPUs (AMD EPYC).", "HSE06 single point with band energies (18 atoms, 75 k-points, bands at 11 k-points, spin-polarised): 2.0 min on 32 vCPUs (AMD EPYC).", "PBEsol+U single point, 6 runs (18 atoms, 12 k-points, spin-polarised): 9 to 12 s each on 4 vCPUs (AMD EPYC), summing to 64 s.", "PBEsol+U search for the lowest filling of the orbitals (18 atoms, 12 k-points, spin-polarised, light settings): 80 s on 4 vCPUs (AMD EPYC).", "Together these used 2.9 vCPU-hours."]}}